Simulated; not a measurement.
{"subject": "InGaZnO₄ with Ge on 25% of the Zn sites (3.1×10²¹ cm⁻³)", "series": ["Dopants on 25% of the Zn sites of InGaZnO₄ (3.1×10²¹ cm⁻³)", "Ge on Zn in InGaZnO₄"], "host": {"name": "InGaZnO₄", "space_group": "R3m", "conventional_vectors_ang": {"a": [-1.655, 2.867, 0.0], "b": [3.311, 0.0, 0.0], "c": [0.0, 0.0, -25.765]}, "about": "Its lattice was relaxed beforehand in our DFT code, with r²SCAN. It's a crystal with its Ga and Zn in separate layers. Real IGZO has those mixed, and in transistors is mostly amorphous.", "conduction_edge_at": "Γ", "valence_edge_at": "0.33 of the way from Γ to Z"}, "cell": {"about": "One neutral dopant in a periodic cell with the undoped lattice, so the dopants form an ordered array, all of them substitutional, with no pairs, clusters or compensating defects. It doesn't show whether so much can be dissolved, or how much of it would be active in a real sample. In particular, one neutral dopant can't form a negative DX centre by taking another's electron.", "formula": "Zn3In4Ga4O16Ge", "nearest_dopants_apart_ang": 6.6, "vectors_ang": [[-3.311, 5.734, 0.0], [6.621, 0.0, 0.0], [0.0, -3.823, -8.588]]}, "structure": {"method": "r²SCAN in VASP 6.6.1 (our patched build), on a k-mesh of 4×4×4, shifted off Γ, with our own optimiser. PBEsol first relaxed 6 starts with no symmetry in a cell of 63 atoms: the dopant on its site, with its neighbours moved out or in, with a bond broken in either of two ways, and shaken. r²SCAN then relaxed the lowest few there, each with the symmetry that it nearly had, and the best once more with no symmetry and a bond stretched. That search was repeated in a cell of 28 atoms, where free electrons cost more, and its best form, if new, was tried too. The lowest, and up to five others that might be lower at this concentration, were then relaxed in this cell. A form with less symmetry is taken only if it's lower by about 0.03 eV. In r²SCAN, a dopant whose valence differs from the replaced atom's began with a moment, and unless one is given lost it, or was lower without it. A hybrid's own relaxation, which wasn't run, might trap a carrier that this leaves free.", "known_error": "The search can miss a lower form for a dopant with two or more spare electrons. ", "site": "Zn site, beside 4 O", "point_group": "m", "keeps_the_site's_symmetry": false, "dopant's_move_ang": 0.24, "bonds_ang": ["O 1.906", "O 1.906", "O 1.945", "O 2.811"], "the_replaced_atom's_bonds_ang": ["O 1.969", "O 1.993", "O 1.993", "O 1.993"], "atoms_near_the_dopant_ang": ["Ge 0.000 0.000 0.000", "O -1.675 -0.709 0.570", "O -0.223 1.805 0.570", "O -0.323 0.186 -1.909", "O -0.060 0.035 2.566", "O 2.294 -1.324 0.942", "Zn 3.150 0.139 0.060", "Zn 1.455 -2.797 0.060", "Ga 1.626 -0.939 2.648", "Ga -1.796 -0.813 2.609", "Ga -0.193 1.962 2.609"], "other_forms": [{"energy_over_it_eV": 0.54, "site": "Zn site, beside 4 O", "point_group": "3m", "keeps_the_site's_symmetry": true, "dopant's_move_ang": 0.01, "bonds_ang": ["O 1.847", "O 1.857", "O 1.857", "O 1.857"]}], "notes": ["Here the host is distorted throughout the cell, which changes its bands too."]}, "lattice_strain": {"method": "r²SCAN in VASP 6.6.1 (our patched build): the doped cell's stress, less the undoped cell's and corrected for the plane waves' cutoff and the forces left on its atoms, over the host's stiffness. This is the strain that would free the cell, to first order, averaged over the dopant's orientations. It includes the free carriers' own effect. The bands below are at the undoped lattice, and the gap's further change is the undoped host's under this strain, in r²SCAN.", "known_error": "Against measured lattices, for 17 dopants in Si, Ge, diamond, GaAs, GaSb and two oxides, the median error in the strain over the dopants' density was 0.25 Å³, or 9%, with every sign right, which passed our check. In those oxides, Nb's in SrTiO₃ was 1% too large, and Sn's in In₂O₃ 37% too small. It has no layered host.", "mean_linear_strain_percent": 0.271, "by_axis_percent": {"across c": 0.301, "along c": 0.21}, "linear_strain_over_the_dopants'_density_ang3": 0.88, "gap's_further_change_eV": -0.03}, "bands": {"method": "Each method is a self-consistent run in VASP 6.6.1 (our patched build) on the structure above, with a Gaussian smearing of 0.08 eV and no spin–orbit coupling. Our own script unfolds its orbitals by projecting them on the host's Bloch states. A doped cell's band edge is where most of the weight of the host's edge state has gone, so the dopant's own states may lie in the gap beyond it. Where the dopant splits degenerate states, an edge or valley is the mean of those that fold onto one k-point of the cell. Changes are from the same cell with no dopant, and an edge's own shift is against the mean potential at the cores of the host's atoms beyond the dopant's neighbours. A share on an atom is that of the weight within all the atoms' spheres. Carriers count as free where over half of their orbital (or 35%, if that gives a whole number of them) lies on the host's few states nearest the edge, or nearly all on its nearest dozen, and the edge itself holds some. Two filled orbitals that share one such state evenly count as one. The plane waves reach 430 eV, with the PAW files Ga_d_GW, Ge_d_GW, In_d_GW, O_GW and Zn_GW. Levels are from the doped cell's valence edge, and their ranges are over the k-points that were run. The dopant's own are the states with over a quarter of their weight on it, within the energies that were looked at. For these levels, an edge that isn't well defined is taken as the undoped cell's, aligned by the potential at the cores, or, in a cell with no free carriers or partly filled band, as its lowest empty level, if that is higher.", "known_error": "Which of a dopant's carriers are bound, and its own levels, weren't checked against measurements, and one dopant in a cell can't be a mixture of charge states. Mo on 6.25% of In₂O₃'s In sites has no free electrons here in HSE06, though measured Mo-doped films have 2 to 5×10²⁰ cm⁻³. In our tests on F in ZnO and Al in Si, a cutoff of 620 eV with finer grids moved the meta-GGAs' change of gap, Fermi level and mass by at most 1%. For Al in 54 atoms of Si, a finer k-mesh moved HSE06's by 3%, 1% and under 1%. The array's shape matters. For 147 dopants in two shapes of cell, scaled to one concentration, r²SCAN's change of gap differed by a median of 0.012 eV (28% of it), and for one in ten by over 0.04 eV, or more than its own size. ", "HSE06, a screened hybrid": {"k_mesh": "3×3×3, through Γ", "spin": "It was run without spin.", "outcome": "It gives no free carriers.", "undoped_gap_eV": 2.996, "conduction_edge": {"note": "It isn't well defined, since the dopant spreads its weight over levels that lie well apart.", "split_between": [{"shift_eV": -1.652, "weight_percent": 38}, {"shift_eV": 0.916, "weight_percent": 54}]}, "valence_edge": {"note": "It isn't well defined, since the dopant spreads its weight over levels that lie well apart.", "split_between": [{"shift_eV": -1.132, "weight_percent": 10}, {"shift_eV": -0.332, "weight_percent": 14}, {"shift_eV": 0.101, "weight_percent": 10}, {"shift_eV": 1.476, "weight_percent": 9}]}, "gap_between_the_cell's_filled_and_empty_bands_at_the_k_points_run_eV": 1.667, "conduction_band_at_the_level_that_one_electron_for_each_dopant_would_reach": {"slope_over_the_undoped_band's": 0.89, "at_each_pair_of_k_points": [0.9, 0.88], "with_only_the_seven_nearest_put_down_to_the_array": 0.82, "with_the_array's_own_slowing": 0.7, "weight_kept_percent": 70, "on_the_dopant_percent": 4.9, "mostly_in_its_shell": "p", "on_the_replaced_atom_when_undoped_percent": 2.0}, "impurity_bands_in_the_gap": [{"range_at_its_few_k_points_eV": [1.34, 2.25], "on_the_dopant_percent": 35, "on_its_neighbours_percent": 48, "can_hold_electrons": 2}], "dopant's_own_levels": [{"shell": "s", "range_at_its_few_k_points_eV": [1.97, 2.2], "on_the_dopant_percent": 35}], "energies_looked_at_eV": [-1.5, 7.4], "notes": ["Its k-mesh is too coarse to give a wide band's mean level or filling, and may part one such band into several entries."]}, "r²SCAN, a meta-GGA": {"k_mesh": "6×6×6, shifted off Γ", "spin": "It was run without spin.", "outcome": "It gives no free carriers.", "undoped_gap_eV": 1.748, "conduction_edge": {"note": "It isn't well defined, since the dopant spreads its weight over levels that lie well apart.", "split_between": [{"shift_eV": -0.99, "weight_percent": 47}, {"shift_eV": 1.018, "weight_percent": 44}]}, "valence_edge": {"note": "It isn't well defined, since the dopant spreads its weight over levels that lie well apart.", "split_between": [{"shift_eV": -1.237, "weight_percent": 9}, {"shift_eV": -0.403, "weight_percent": 12}, {"shift_eV": 0.02, "weight_percent": 10}, {"shift_eV": 0.921, "weight_percent": 9}]}, "gap_between_the_cell's_filled_and_empty_bands_at_the_k_points_run_eV": 1.065, "conduction_band_at_the_level_that_one_electron_for_each_dopant_would_reach": {"slope_over_the_undoped_band's": 0.89, "at_each_pair_of_k_points": [0.9, 0.88], "with_only_the_seven_nearest_put_down_to_the_array": 0.82, "with_the_array's_own_slowing": 0.7, "weight_kept_percent": 69, "on_the_dopant_percent": 4.9, "mostly_in_its_shell": "p", "on_the_replaced_atom_when_undoped_percent": 1.9}, "impurity_bands_in_the_gap": [{"mean_eV": 1.5, "range_eV": [0.76, 1.7], "filled_percent": 100, "on_the_dopant_percent": 31, "on_its_neighbours_percent": 50, "can_hold_electrons": 2}], "dopant's_own_levels": [{"shell": "s", "lies": "in the gap", "mean_eV": 1.55, "range_eV": [1.27, 1.7], "filled_percent": 100, "on_the_dopant_percent": 32}], "energies_looked_at_eV": [-1.4, 6.3]}, "TASK, a meta-GGA made for band gaps": {"k_mesh": "6×6×6, shifted off Γ", "spin": "It was run without spin.", "outcome": "It gives no free carriers.", "undoped_gap_eV": 2.669, "conduction_edge": {"note": "It isn't well defined, since the dopant spreads its weight over levels that lie well apart.", "split_between": [{"shift_eV": -1.595, "weight_percent": 33}, {"shift_eV": 0.78, "weight_percent": 59}]}, "valence_edge": {"note": "It isn't well defined, since the dopant spreads its weight over levels that lie well apart.", "split_between": [{"shift_eV": -0.578, "weight_percent": 7}, {"shift_eV": -0.4, "weight_percent": 10}, {"shift_eV": 0.072, "weight_percent": 10}, {"shift_eV": 1.178, "weight_percent": 10}]}, "gap_between_the_cell's_filled_and_empty_bands_at_the_k_points_run_eV": 1.649, "conduction_band_at_the_level_that_one_electron_for_each_dopant_would_reach": {"slope_over_the_undoped_band's": 0.89, "at_each_pair_of_k_points": [0.9, 0.88], "with_only_the_seven_nearest_put_down_to_the_array": 0.82, "with_the_array's_own_slowing": 0.72, "weight_kept_percent": 71, "on_the_dopant_percent": 4.7, "mostly_in_its_shell": "p", "on_the_replaced_atom_when_undoped_percent": 1.9}, "impurity_bands_in_the_gap": [{"mean_eV": 1.62, "range_eV": [1.07, 1.8], "filled_percent": 100, "on_the_dopant_percent": 32, "on_its_neighbours_percent": 51, "can_hold_electrons": 2}], "dopant's_own_levels": [{"shell": "s", "lies": "in the gap", "mean_eV": 1.63, "range_eV": [1.27, 1.8], "filled_percent": 100, "on_the_dopant_percent": 33}], "energies_looked_at_eV": [-1.5, 6.9]}, "LAK, a meta-GGA made for gaps and bonding": {"k_mesh": "6×6×6, shifted off Γ", "spin": "It was run without spin.", "outcome": "It gives no free carriers.", "undoped_gap_eV": 1.981, "conduction_edge": {"note": "It isn't well defined, since the dopant spreads its weight over levels that lie well apart.", "split_between": [{"shift_eV": -1.101, "weight_percent": 44}, {"shift_eV": 0.973, "weight_percent": 47}]}, "valence_edge": {"note": "It isn't well defined, since the dopant spreads its weight over levels that lie well apart.", "split_between": [{"shift_eV": -1.256, "weight_percent": 9}, {"shift_eV": -0.401, "weight_percent": 11}, {"shift_eV": 0.035, "weight_percent": 10}, {"shift_eV": 1.024, "weight_percent": 9}]}, "gap_between_the_cell's_filled_and_empty_bands_at_the_k_points_run_eV": 1.187, "conduction_band_at_the_level_that_one_electron_for_each_dopant_would_reach": {"slope_over_the_undoped_band's": 0.89, "at_each_pair_of_k_points": [0.9, 0.88], "with_only_the_seven_nearest_put_down_to_the_array": 0.82, "with_the_array's_own_slowing": 0.7, "weight_kept_percent": 70, "on_the_dopant_percent": 4.8, "mostly_in_its_shell": "p", "on_the_replaced_atom_when_undoped_percent": 2.0}, "impurity_bands_in_the_gap": [{"mean_eV": 1.57, "range_eV": [0.88, 1.77], "filled_percent": 100, "on_the_dopant_percent": 32, "on_its_neighbours_percent": 50, "can_hold_electrons": 2}], "dopant's_own_levels": [{"shell": "s", "lies": "in the gap", "mean_eV": 1.61, "range_eV": [1.27, 1.77], "filled_percent": 100, "on_the_dopant_percent": 32}], "energies_looked_at_eV": [-1.5, 6.5]}, "agreement": "The methods agree on the number of free carriers."}, "run_times": ["PBEsol relaxation of a doped cell in VASP, 12 runs (28 to 63 atoms): 53 to 854 s each on 8 vCPUs (AMD EPYC, Intel Xeon).", "r²SCAN relaxation of a doped cell in VASP, 10 runs (28 to 63 atoms): 893 to 4,334 s each on 32 vCPUs (AMD EPYC, Intel Xeon).", "r²SCAN relaxation of a doped cell in VASP, 5 runs (28 atoms): 898 to 2,429 s each on 16 vCPUs (AMD EPYC, Intel Xeon).", "r²SCAN relaxation of a doped cell in VASP, 2 runs (28 atoms): 1,200 to 1,285 s each on 8 vCPUs (AMD EPYC).", "r²SCAN bands of the doped cell in VASP (28 atoms): 1,302 s on 16 vCPUs (AMD EPYC).", "r²SCAN stress of the doped cell in VASP (28 atoms): 1,734 s on 16 vCPUs (AMD EPYC).", "r²SCAN stress of the undoped cell in VASP (28 atoms): 1,023 s on 16 vCPUs (AMD EPYC).", "r²SCAN bands of the undoped cell in VASP (28 atoms): 681 s on 16 vCPUs (AMD EPYC).", "TASK bands of the doped cell in VASP (28 atoms): 1,973 s on 16 vCPUs (AMD EPYC).", "TASK bands of the undoped cell in VASP (28 atoms): 800 s on 16 vCPUs (Intel Xeon).", "LAK bands of the doped cell in VASP (28 atoms): 806 s on 16 vCPUs (AMD EPYC).", "LAK bands of the undoped cell in VASP (28 atoms): 643 s on 16 vCPUs (AMD EPYC).", "HSE06 bands of the doped cell in VASP (28 atoms): 3,498 s on 32 vCPUs (AMD EPYC).", "HSE06 bands of the undoped cell in VASP (28 atoms): 2,366 s on 32 vCPUs (AMD EPYC)."]}